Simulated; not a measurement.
{"formula": "CaCu4Au8", "space_group": "I4/mmm", "property": "electric field gradients and quadrupole couplings", "method": {"name": "r²SCAN", "program": "dft", "known_error": "These runs use's own PAW data, which differ from the ground state's."}, "notes": ["The gradients are for atoms at rest. Vzz is the tensor's principal value of largest size. A coupling is the size of eQVzz/h, for the isotope's tabulated quadrupole moment Q (Stone, IAEA, INDC(NDS)-0833, 2021). A site's number counts its element's sites in the structure's order.", "Spin–orbit coupling is left out, which can move the gradients at and beside Au. In our tests it moved some heavy elements' by next to nothing, and Bi's in Bi₂Se₃ by over half."], "caution": "Some of these results are doubtful; see the notes after them.", "values": {"sites": {"Ca": {"Vzz_1e21_V_per_m2": 0.63, "asymmetry": 0.0, "isotope": "43Ca", "quadrupole_coupling_size_MHz": 0.619, "highest_NQR_line_MHz": 0.133}, "Cu": {"Vzz_1e21_V_per_m2": 2.55, "asymmetry": 0.69, "isotope": "63Cu", "quadrupole_coupling_size_MHz": 13.6, "highest_NQR_line_MHz": 7.31}, "Au1": {"Vzz_1e21_V_per_m2": 14.3, "asymmetry": 0.37, "Vzz_axis": "at right angles to c (along its bonds to Au and Ca)", "isotope": "197Au", "quadrupole_coupling_size_MHz": 190, "highest_NQR_line_MHz": 96.9}, "Au2": {"Vzz_1e21_V_per_m2": -15.4, "asymmetry": 0.31, "Vzz_axis": "at right angles to c", "isotope": "197Au", "quadrupole_coupling_size_MHz": 203, "highest_NQR_line_MHz": 103}}}, "structure": {"cell": {"a": 9.066, "c": 5.281}, "sites": [["Ca", "2a", 0, 0, 0], ["Cu", "8f", 0.25, 0.25, 0.25], ["Au", "8i", 0.3369, 0, 0], ["Au", "8j", 0.279, 0.5, 0]], "relaxed_in": "r²SCAN", "starting_structure": "a calculated one from the Open Quantum Materials Database"}, "ground_state": {"method": "r²SCAN", "program": "dft", "energy_above_hull_meV_per_atom": 0, "magnetic_order": "none"}, "notes_on_the_results": {"notes": ["By Löwdin's projections in the DFT code, Au1's d orbitals hold 9.78 electrons, and dxy + dx²−y² − (dxz + dyz)/2 − dz² is 0.00, with z along the axis of Vzz; Au2's d orbitals hold 9.75 electrons, and dxy + dx²−y² − (dxz + dyz)/2 − dz² is +0.02, with z along the axis of Vzz. These counts move charge from anions to cations, so they compare only between sites with like neighbours, and to about 0.03 electron. A positive imbalance makes Vzz more positive, but uneven p orbitals, which aren't counted, often outweigh it.", "The gradient at Au1 and Au2 is less sure than the known error says. Those of linear gold(I) were 11 to 38% too small, and those of square-planar gold(III) up to 1.9 mm/s off, most of all where the measured one is near zero.", "At Ca and Cu, a coarser mesh of k-points may change the gradient by up to a quarter, or by 0.04 × 10²¹ V/m² where it is small."]}, "run_times": {"this_property": ["r²SCAN single point with electric field gradients (13 atoms, 864 k-points): 94 s on 4 vCPUs (Intel Xeon).", "r²SCAN single point with electric field gradients on a coarser k-mesh as a check (13 atoms, 384 k-points): 23 s on 4 vCPUs (Intel Xeon).", "r²SCAN single point (13 atoms, 384 k-points): 57 s on 4 vCPUs (Intel Xeon).", "Together these used 12 vCPU-minutes."]}}